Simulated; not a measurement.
{"formula": "Hf2ZrCu", "space_group": "P4/mmm", "property": "electric field gradients and quadrupole couplings", "method": {"name": "r²SCAN", "program": "dft", "known_error": "In our tests on 74 crystals, 83 quadrupole couplings of various elements lay typically 10% from the measured ones, and within 25% four times in five, though small ones can be far off."}, "notes": ["The gradients are for atoms at rest. Vzz is the tensor's principal value of largest size. A coupling is the size of eQVzz/h, for the isotope's tabulated quadrupole moment Q (Stone, IAEA, INDC(NDS)-0833, 2021).", "Spin–orbit coupling is left out, which can move the gradients at and beside Hf. In our tests it moved some heavy elements' by next to nothing, and Bi's in Bi₂Se₃ by over half."], "caution": "Some of these results are doubtful; see the notes after them.", "values": {"sites": {"Hf": {"Vzz_1e21_V_per_m2": 4.03, "asymmetry": 0.0, "isotope": "177Hf", "quadrupole_coupling_size_MHz": 329, "highest_NQR_line_MHz": 70.4}, "Zr": {"Vzz_1e21_V_per_m2": -4.08, "asymmetry": 0.0, "isotope": "91Zr", "quadrupole_coupling_size_MHz": 17.4, "highest_NQR_line_MHz": 5.21}, "Cu": {"Vzz_1e21_V_per_m2": -2.72, "asymmetry": 0.0, "Vzz_axis": "along c", "isotope": "63Cu", "quadrupole_coupling_size_MHz": 14.5, "highest_NQR_line_MHz": 7.25}}}, "structure": {"cell": {"a": 3.17, "c": 7.833}, "sites": [["Hf", "2g", 0, 0, 0.2825], ["Zr", "1c", 0.5, 0.5, 0], ["Cu", "1d", 0.5, 0.5, 0.5]], "relaxed_in": "r²SCAN", "starting_structure": "a calculated one from the Alexandria database"}, "ground_state": {"method": "r²SCAN", "program": "dft", "energy_above_hull_meV_per_atom": 53, "magnetic_order": "none"}, "notes_on_the_results": {"notes": ["By Löwdin's projections, Cu's d orbitals hold 9.64 electrons, and dxy + dx²−y² − (dxz + dyz)/2 − dz² is −0.01, with z along the axis of Vzz. These counts move charge from anions to cations, so they compare only between sites with like neighbours, and to about 0.03 electron. A positive imbalance makes Vzz more positive, but uneven p orbitals, which aren't counted, often outweigh it.", "At Hf and Zr, a coarser mesh of k-points may change the gradient by up to a quarter, or by 0.04 × 10²¹ V/m² where it is small."]}, "run_times": {"this_property": ["r²SCAN single point with electric field gradients (4 atoms, 12,500 k-points): 14 s on 16 vCPUs (AMD EPYC).", "r²SCAN single point with electric field gradients (4 atoms, 4,732 k-points): 40 s on 4 vCPUs (AMD EPYC).", "r²SCAN single point (4 atoms, 2,700 k-points): 27 s on 4 vCPUs (AMD EPYC).", "Together these used 8.2 vCPU-minutes."]}}